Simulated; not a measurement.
{"formula": "MgTiCo2", "space_group": "P4/mmm", "property": "magnetocrystalline anisotropy and orbital moments", "method": {"name": "r²SCAN with spin–orbit coupling, in the projected form, by second variation, summed by tetrahedra, without the spins' canting", "program": "dft", "known_error": "On 20 ferromagnetic metals in our tests, given their measured structures and orders, it had the measured easy direction for 16 and the anisotropy constant within a factor of two for 10, but another order can reverse its sign. r²SCAN has no unique form for spins that can tilt. On 60 random magnets with small cells, in the DFT code but with smearing, older PAW data and coarser k-meshes, the spin–orbit part in its multicollinear form, which we trust less, differed from the projected form's by a median of 21%, and had the other sign for 6."}, "notes": ["The anisotropy is for 0 K, and includes the dipolar energy. We haven't tested the orbital moments against measurements.", "The remaining notes are on the crystal's structure and ground state.", "r²SCAN puts the magnetic metals Cr, Fe and Co too low in energy beside many of their compounds, so one that has been made can seem unstable, most of all where that element is among its competing phases.", "r²SCAN can give a metal moments that are too large, or that the real one lacks, and can choose the wrong order."], "caution": "The crystal's structure or ground state is in some doubt; see the notes after the results.", "values": {"anisotropy_constant_MJ_per_m3": 0.12, "anisotropy_energy_meV_per_magnetic_atom": 0.019, "easy_axis": "[1 −1 0]", "hard_axis": "[110]", "direction_is_clear_of_the_k_point_error": true, "orbital_moments_μB": {"spins along [1 −1 0]": {"Co": 0.041}, "spins along c": {"Co": 0.043}}}, "structure": {"cell": {"a": 4.187, "c": 3.001}, "sites": [["Mg", "1a", 0, 0, 0], ["Ti", "1c", 0.5, 0.5, 0], ["Co", "2e", 0, 0.5, 0.5]], "relaxed_in": "r²SCAN", "starting_structure": "a calculated one from the Alexandria database"}, "ground_state": {"method": "r²SCAN", "program": "dft", "energy_above_hull_meV_per_atom": 122, "magnetic_order": "antiferromagnetic"}, "notes_on_the_results": {"notes": ["In the calculated order, spins are opposed in half of the Co–Co pairs at 2.96 Å and in none at 3.00 Å. The real crystal's pattern can be another.", "Spin–orbit coupling is added to the collinear state by second variation. In r²SCAN the spin moments within atomic spheres are Co ±1.08 μB.", "The easiest direction is [1 −1 0]. Spins along c cost 0.0189 meV per magnetic atom more, and along [110], the hardest, 0.1296. The barrier between the first two is K = 0.115 MJ/m³, to within about 0.010 from the k-points and how they are summed. The order has less symmetry than the crystal, and these directions are for one of its domains.", "In meV per magnetic atom, the energy along c less that along [1 −1 0] is made of +0.0184 from spin–orbit coupling in second variation with smearing, +0.0003 from removing the smearing and +0.0002 from the dipolar fields between the atoms (without a sample's shape). Half the change in each element's spin–orbit energy is Mg −0.0002, Ti −0.0064, Co +0.0249. That splits what two elements cause together equally between them, and would add up to the first part if second order were exact.", "Orbital moments are means over a site's atoms, projected on orthogonalised (Löwdin) atomic orbitals, in second variation, and positive where parallel to the atom's spin.", "The dipolar part is summed over the spin density of the run without spin–orbit coupling. It leaves out each atom's field on itself, taking an atom to be all the points that lie nearest to it. With touching spheres as the atoms, it would be +0.0003 meV per magnetic atom, in place of +0.0002.", "In its projected form, r²SCAN sees the spin density only along the direction that is being tested, so a tilt of the spins away from that direction has no exchange field. Symmetry lets the spins cant when they lie along some of these directions. The projected form leaves out the energy of that canting, which can exceed the whole anisotropy, and reverse its sign.", "The finest k-mesh has 3,456 points. The directions' energies are summed on it by tetrahedra, which have no smearing but converge more slowly with the k-mesh. The density, the spin and orbital moments and the elements' shares have a Gaussian smearing of 0.1 eV. The PAW data and the cutoff, of 561 eV, are the defaults of the DFT code.", "The remaining notes are on the crystal's structure and ground state.", "Another structure of this formula, one from Alexandria in space group P4/mmm too but with its atoms arranged differently, lies 88 meV per atom below the crystal.", "In its magnetic order, a distortion strains the crystal by up to 1.0%, which is averaged out in the structure that is given."]}, "run_times": {"this_property": ["r²SCAN single point (8 atoms, 432 k-points, spin-polarised): 31 s on 4 vCPUs (Intel Xeon).", "NumPy and SciPy, dipolar sum over the spin density: 4 s on 4 vCPUs (Intel Xeon).", "r²SCAN single point with force-theorem magnetic anisotropy, continued from the converged state (8 atoms, 432 k-points, 3,456-point k-mesh for the non-self-consistent bands, spin-polarised): 4.1 min on 4 vCPUs (Intel Xeon).", "Together these used 19 vCPU-minutes."]}}